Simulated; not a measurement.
{"formula": "Ca2AgAu6", "space_group": "P-3m1", "property": "Mössbauer parameters", "of": {"nucleus": "197Au"}, "method": {"name": "r²SCAN", "program": "dft", "known_error": "Those of linear gold(I) were 11 to 38% too small, and those of square-planar gold(III) up to 1.9 mm/s off, most of all where the measured one is near zero."}, "notes": ["Spin–orbit coupling is left out, which can move the gradients at and beside Au. In our tests it moved some heavy elements' by next to nothing, and Bi's in Bi₂Se₃ by over half.", "The line was fitted to shifts from −1.47 to +2.45 mm/s, so one outside that range may be further off."], "values": {"sites": {"Au": {"isomer_shift_mm_per_s": null, "quadrupole_splitting_mm_per_s": -1.83, "Vzz_1e21_V_per_m2": -16.4, "asymmetry": 0.56, "Vzz_axis": "at right angles to c"}}}, "structure": {"cell": {"a": 5.781, "c": 6.466}, "sites": [["Ca", "2d", "1/3", "2/3", 0.1405], ["Ag", "1a", 0, 0, 0], ["Au", "6i", 0.1739, 0.8261, 0.6763]], "relaxed_in": "r²SCAN", "starting_structure": "a calculated one from the Alexandria database"}, "ground_state": {"method": "r²SCAN", "program": "dft", "energy_above_hull_meV_per_atom": 58, "magnetic_order": "none"}, "notes_on_the_results": {"notes": ["The parameters are for atoms at rest. Velocities are for the γ ray of 77.3 keV. The splitting has the sign of eQVzz, for the ground level's tabulated quadrupole moment Q of +547 mb (Stone, IAEA, INDC(NDS)-0833, 2021).", "At Au the isomer shift comes out as +2.57 mm/s.", "By Löwdin's projections in the DFT code, Au's d orbitals hold 9.74 electrons, and dxy + dx²−y² − (dxz + dyz)/2 − dz² is +0.02, with z along the axis of Vzz. These counts move charge from anions to cations, so they compare only between sites with like neighbours, and to about 0.03 electron. A positive imbalance makes Vzz more positive, but uneven p orbitals, which aren't counted, often outweigh it.", "The isomer shift is against a source in Pt, from the density at the nucleus by a straight line that is fitted to the measured shifts of 12 sites. It misses those by nearly a fifth of their range, so the shift isn't given as a value."]}, "run_times": {"this_property": ["r²SCAN single point with electric field gradients (9 atoms, 2,250 k-points): 2.2 min on 4 vCPUs (Intel Xeon).", "r²SCAN single point with electric field gradients on a coarser k-mesh as a check (9 atoms, 1,152 k-points): 1.8 min on 4 vCPUs (Intel Xeon).", "r²SCAN single point (9 atoms, 486 k-points): 23 s on 4 vCPUs (AMD EPYC).", "Together these used 17 vCPU-minutes."]}}